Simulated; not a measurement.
{"formula": "Ba2RhIrO6", "space_group": "C2/m", "property": "magnetic ground state among collinear orders", "method": {"name": "r²SCAN", "program": "The DFT code, and the DFT code for spin–orbit coupling, in r²SCAN's locally collinear form", "known_error": "On insulators without a U in our tests, it told rightly whether a magnet has a net moment or is an antiferromagnet in 124 of 135, missed measured ordered moments by 0.4 μB on average, and gave an order to 9 of 22 that really have none. Its competing phases and elements may have used any of our builds. Put on one zero, their energies agreed within 0.13 meV per atom in nine of ten, but about one magnetic run in fifty ended in another state."}, "notes": ["The moments are spins alone, and a site's is that within a sphere whose radius is about 0.4 of its atom's shortest bond. That holds only a third to three quarters of a 4d or 5d ion's spin.", "A label such as Ir1 counts that element's sites, in the structure's order.", "The values with spin–orbit coupling rest on a further run, with no atom moved and the spins started along c. All the others leave it out.", "The ground state's two gaps alone don't show whether spin–orbit coupling has inverted the bands.", "The magnetic orders were compared without spin–orbit coupling, which is strong on Ir, and can change which is lowest."], "caution": "Some of these results are doubtful; see the notes after them.", "values": {"magnetic_order": "antiferromagnetic", "kind_of_order_is_decided_in_this_method": true, "net_moment_μB_per_formula_unit": 0.0, "site_moments_μB": {"Rh": [0.19, -0.19], "Ir1": [0.74, -0.74], "Ir2": [0.64, -0.64], "O4": [0.05, -0.05], "O2": [0.14, -0.14], "O3": [0.12, -0.12], "O1": [0.11, -0.11]}, "with_spin_orbit": {"sizes_of_spin_moments_μB": {"Rh": 0.16, "Ir": {"from": 0.57, "to": 0.63}}}, "without_it_on_the_same_k_points": {"sizes_of_spin_moments_μB": {"Rh": 0.19, "Ir": {"from": 0.64, "to": 0.74}}}, "list_of_orders_from_another_structure_or_filling": [{"order": "spins opposed in none of the Ir–Ir pairs at 5.76 Å and all at 5.85 Å", "energy_meV_per_magnetic_atom": 0}, {"order": "spins opposed in 2/3 of the Ir–Ir pairs at 5.76 Å and 2/3 at 5.85 Å", "energy_meV_per_magnetic_atom": 1.5}, {"order": "spins opposed in 2/3 of the Ir–Ir pairs at 5.76 Å and half at 5.85 Å", "energy_meV_per_magnetic_atom": 2.2}, {"order": "spins opposed in 1/3 of the Ir–Ir pairs at 5.76 Å and half at 5.85 Å", "energy_meV_per_magnetic_atom": 5.6}, {"order": "the ground state's order (spins opposed in 2/3 of the Ir–Ir pairs at 5.76 Å and 1/3 at 5.85 Å)", "energy_meV_per_magnetic_atom": 7.3}]}, "structure": {"cell": {"a": 9.932, "b": 5.782, "c": 10.352, "beta": 111.31}, "sites": [["Ba", "4i", 0.1275, 0, 0.3777], ["Ba", "4i", 0.2804, 0, 0.8577], ["Rh", "4i", 0.4155, 0, 0.2264], ["Ir", "2a", 0, 0, 0], ["Ir", "2d", 0, 0.5, 0.5], ["O", "4i", 0.2142, 0, 0.0783], ["O", "4i", 0.3844, 0, 0.619], ["O", "8j", 0.005, 0.2382, 0.8642], ["O", "8j", 0.1205, 0.2704, 0.6406]], "relaxed_in": "r²SCAN", "starting_structure": "a calculated one from the Alexandria database"}, "ground_state": {"method": "r²SCAN", "program": "The DFT code, and the DFT code for spin–orbit coupling, in r²SCAN's locally collinear form", "energy_above_hull_meV_per_atom": 3}, "notes_on_the_results": {"notes": ["By their coarse meshes of k-points, the list's energies can be several meV off.", "The runs in the list of orders had another structure, spin state or filling of the orbitals than the ground state, so their energies don't measure the coupling of its spins.", "The crystal's relaxation began in space group R-3m with 20 atoms in the primitive cell, and didn't keep that symmetry.", "Spins are opposed in all of the Ir1–Ir2 pairs at 5.72 Å and in all of the Ir1–Ir1 pairs at 5.75 Å. The spins form alternating (100) layers, 4.6 Å apart. The pairs that O bridges at over 140° are Ir–O–Rh at 3.94 Å (158°), all opposed; and Ir–O–Rh at 4.00 Å (159°), all parallel.", "This is the lowest state found from eight collinear starts. The list's distances and energies, per Ir, are from rougher runs with fewer k-points, on the structure to which parallel spins first relaxed. With the two compared states relaxed and with the full k-points, this state lies 10.5 meV per Ir below the state that parallel spins led to. The order that is lowest in the list ends 10.5 meV per Ir above this one. Some spins of a parallel start turned over by themselves, so there is no relaxed parallel state to compare with. The list leaves out further states, from +7.4 up.", "This order ends lower than in the list, after a relaxation that strains the crystal by up to 2.4% and shifts atoms by up to 0.48 Å.", "The state that parallel spins led to gains 91 meV per Ir by a distortion that changes the crystal's symmetry, to which an opposed order led, and the comparison allows for that.", "Without a U, the gap in r²SCAN of a compound with moments on an open d shell can be several times too narrow.", "The two runs' gaps are 0.14 eV with the coupling and 0.07 eV without it. The gap with the coupling is given as it stands, so its difference from the ground state's own gap includes the change of PAW data. With the coupling, single spins ended up to 75° from their starting order and axis, so its changes include that.", "With spin–orbit coupling, Ir's spin density can point many ways within each atom, and r²SCAN has no unique form for that. The run with it takes the locally collinear form, which follows the spin's direction at each point. The gap and Ir's spin can depend strongly on that choice, and on the code. The projected form, which is the DFT code's default and takes only the spin along one axis, tends to give narrower gaps, and the multicollinear form wider ones. None is known to be the most accurate.", "The integral of the spin density's size, whatever its direction, is 1.68 μB per formula unit with the coupling and 1.91 without it."]}}